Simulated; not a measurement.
{"formula": "Zn2TeO5", "space_group": "C2/c", "property": "lattice thermal conductivity", "of": {"temperature_K": 300}, "method": {"name": "the phonons' Boltzmann equation with three-phonon, four-phonon and isotope scattering, and wave-like tunnelling between branches, on forces from r²SCAN", "program": "The DFT code, phono3py 4.13 and FourPhonon 1.3, with our own scripts for the force constants", "known_error": "In our test of r²SCAN near 300 K on 44 crystals that are bonded in three dimensions, it lay typically 13% above single crystals' measured values and 50% above polycrystals', and one in ten was off by a factor of 2."}, "notes": ["The crystal is taken as perfectly ordered, and any mixing of its elements on one kind of site, as in a solid solution, would usually lower the conductivity, and greatly if their masses differ widely.", "The conductivity is a mean over directions, for the perfect lattice as it is at 0 K, whether or not that survives to this temperature.", "The force constants were fitted to the forces in 86 randomly displaced supercells, with Born charges found by perturbation theory with r²SCAN.", "The strongest bonds set the cubic forces' share, which says little of a loosely held atom.", "The carriers' medians are weighted by the heat that each mode carries, and that of the free path needn't be the product of the other two. These medians follow whichever modes still carry the heat, so more scattering can raise them.", "Branches are counted from the lowest at each wavevector.", "The phonons' mesh has 450 wavevectors, and a listed mode's share of the heat is that of all its equivalent wavevectors together. The modes nearest Γ also stand for the longer waves that the mesh misses, so their shares, and those of the lowest frequencies, depend on the mesh. The four-phonon rates are sampled at random, so the lifetime and share of a mode that is scattered mostly that way can be far off.", "Tunnelling between branches is in the conductivity, and is left out of the shares of the heat and of the medians.", "Wavevectors q are in the reciprocal axes of the conventional cell.", "The values leave out spin–orbit coupling.", "The remaining notes are on the crystal's structure and ground state.", "The gap of an oxide of Zn, Cd, In or tetravalent Sn in r²SCAN is often half the real one."], "values": {"conductivity_W_per_m_K": 3.4, "conductivity_by_axis_W_per_m_K": {"a": 3.3, "b": 2.6, "c": 4.0}, "principal_conductivities_W_per_m_K": [2.6, 3.3, 4.2], "isotopically_pure_conductivity_W_per_m_K": 3.4, "conductivity_in_100_nm_grains_W_per_m_K": 2.7, "conductivity_by_axis_within_one_100_nm_grain_W_per_m_K": {"a": 2.5, "b": 2.2, "c": 3.5}, "frequency_below_which_heat_is_carried_in_100_nm_grains_cm-1": {"50%": 72, "90%": 316}, "percent_of_heat_by_the_lowest_three_branches_in_100_nm_grains": 62, "lattice_thermal_diffusivity_mm2_per_s": 1.2, "isochoric_heat_capacity_MJ_per_m3_K": 2.83, "heat_carriers": {"median_free_path_nm": 13, "median_speed_km_per_s": 2.6, "median_lifetime_ps": 4.4, "percent_of_heat_capacity_that_carries_half_the_heat": 1.1}, "frequency_below_which_heat_is_carried_cm-1": {"50%": 64, "90%": 270}, "percent_of_heat_by_frequency_cm-1": {"0 to 50": 33, "50 to 100": 39, "100 to 150": 8, "150 to 200": 6, "200 to 250": 3, "250 to 300": 3, "300 to 350": 1, "350 to 400": 1, "400 to 450": 2, "over 450": 4}, "percent_of_heat_by_branch": {"1": 19, "2": 29, "3": 22, "4": 3, "5": 1, "6": 1, "7 to 48": 25}, "modes_that_carry_the_most_heat": [{"branch": 3, "at": "q = (1/5, 0, 0)", "equivalent_wavevectors": 2, "frequency_cm-1": 43, "speed_km_per_s": 6.1, "lifetime_ps": 26, "percent_of_heat": 5.3}, {"branch": 1, "at": "q = (1/5, 0, 0)", "equivalent_wavevectors": 2, "frequency_cm-1": 17, "speed_km_per_s": 2.4, "lifetime_ps": 95, "percent_of_heat": 3.1}, {"branch": 3, "at": "q = (1/5, 1/9, 0)", "equivalent_wavevectors": 4, "frequency_cm-1": 60, "speed_km_per_s": 5.6, "lifetime_ps": 9.6, "percent_of_heat": 3.0}, {"branch": 2, "at": "q = (0, 0, 1/5)", "equivalent_wavevectors": 2, "frequency_cm-1": 33, "speed_km_per_s": 3.7, "lifetime_ps": 21, "percent_of_heat": 2.2}, {"branch": 2, "at": "q = (1/5, 0, 0)", "equivalent_wavevectors": 2, "frequency_cm-1": 21, "speed_km_per_s": 3.0, "lifetime_ps": 44, "percent_of_heat": 2.2}, {"branch": 3, "at": "q = (1/5, 0, −1/5)", "equivalent_wavevectors": 2, "frequency_cm-1": 61, "speed_km_per_s": 5.8, "lifetime_ps": 8.3, "percent_of_heat": 2.2}, {"branch": 2, "at": "q = (0, 1/9, 0)", "equivalent_wavevectors": 2, "frequency_cm-1": 22, "speed_km_per_s": 3.1, "lifetime_ps": 39, "percent_of_heat": 2.1}, {"branch": 3, "at": "q = (0, 0, 1/5)", "equivalent_wavevectors": 2, "frequency_cm-1": 64, "speed_km_per_s": 5.8, "lifetime_ps": 8.1, "percent_of_heat": 2.1}], "heat_capacity_weighted_anharmonic_linewidth_percent_of_frequency": 3.0, "cubic_forces_at_classical_thermal_displacements_percent_of_harmonic": 14, "four_phonon_percent_of_heat_carrying_phonons_scattering": 16, "tunnelling_percent_of_conductivity": 14}, "structure": {"cell": {"a": 10.284, "b": 5.198, "c": 7.172, "beta": 111.28}, "sites": [["Zn", "8f", 0.1408, 0.4835, 0.2378], ["Te", "4a", 0, 0, 0], ["O", "4e", 0, 0.8287, 0.25], ["O", "8f", 0.0823, 0.3157, 0.4611], ["O", "8f", 0.178, 0.1466, 0.1374]], "relaxed_in": "r²SCAN", "starting_structure": "a calculated one from the Alexandria database"}, "ground_state": {"method": "r²SCAN", "program": "dft", "energy_above_hull_meV_per_atom": 20, "magnetic_order": "none"}, "notes_on_the_results": {"notes": ["The direction of the lowest principal value lies along b.", "The conductivity would be 17% higher without four-phonon scattering, and unchanged in the relaxation-time approximation.", "Our own correction for the longest sound waves, which phono3py's mesh samples poorly, gives 12% of the conductivity.", "The grains' walls are taken to scatter every phonon. The conductivity in grains includes 0.49 W/(m K) of tunnelling, which was calculated again with the walls' scattering added to the modes' widths. The values by axis within one grain include tunnelling.", "Tunnelling isn't calculated again for the mean values without four-phonon scattering and with one isotope of each element, but is held at 0.49 W/(m K).", "By the fitted force constants, the lowest optical mode at Γ is 90 cm⁻¹, moving the atoms mostly along c, with 91% of its kinetic energy on Zn; and the lowest mode of the waves that double the cell, at the zone-boundary point q = (1, 0, 0), is 52 cm⁻¹, moving the atoms mostly along c, with 58% of its kinetic energy on Zn, 28% on Te and 14% on O. A mode can be low because its atoms are heavy, so these shares needn't show which atom is held most loosely.", "A separate calculation of its harmonic spectrum, by frozen waves, found no imaginary mode at its own wavevectors."]}, "run_times": {"this_property": ["Drawing of randomly displaced supercells: 2 s on 4 vCPUs (AMD EPYC).", "r²SCAN single point, 90 runs: from 5 s (48 atoms, 12 k-points) to 42 s (80 atoms, 3×3×3 k-mesh) on 16 vCPUs (AMD EPYC), summing to 20 min.", "r²SCAN DFPT permittivity and Born charges with their ground state (16 atoms, 100 k-points, further k-points of its own for the field's response): 40 s on 16 vCPUs (AMD EPYC).", "phono3py and FourPhonon, phonon Boltzmann transport with three-phonon scattering and randomly sampled four-phonon processes, after a fit of force constants to given forces (16 atoms, 450 three-phonon q-points): 6.0 min on 16 vCPUs (AMD EPYC).", "Together these used 7.1 vCPU-hours."]}}